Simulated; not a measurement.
{"formula": "AgP2", "space_group": "P2_1/c", "property": "spin–orbit splittings at the band edges", "method": {"name": "r²SCAN with spin–orbit coupling", "program": "dft", "known_error": "In our tests on 11 semiconductors with no atom heavier than tellurium, r²SCAN's split-off energies were typically 5% under the measured ones (in Carrier and Wei, arXiv:cond-mat/0403409), while its gaps are usually too narrow, and its spin splittings have had only one test against measurement (Sakano et al., arXiv:1205.3005)."}, "notes": ["The bands, and so the gap, were made self-consistent with spin–orbit coupling, with no atom moved.", "The crystal has an inversion, which with time reversal keeps every level twofold, so no band's spins are split.", "Coordinates of k are in the reciprocal axes of the conventional cell."], "structure": {"cell": {"a": 6.21, "b": 5.085, "c": 7.842, "beta": 113.32}, "sites": [["Ag", "4e", 0.1421, 0.0495, 0.4018], ["P", "4e", 0.2761, 0.7297, 0.7001], ["P", "4e", 0.4114, 0.094, 0.0844]], "relaxed_in": "r²SCAN", "starting_structure": "a measured one from the Crystallography Open Database"}, "values": {"r²SCAN_gap_without_the_coupling_eV": 0.81, "r²SCAN_gap_with_the_coupling_eV": 0.81, "valence_top_at": "zone-boundary point k = (0.5, 0, 0)", "conduction_bottom_at": "near k = (0.08, 0, 0.2)", "valence_spin_splitting_meV": 0, "valence_spin_splitting_coefficient_α_eV_Å": 0, "conduction_spin_splitting_meV": 0, "conduction_spin_splitting_coefficient_α_eV_Å": 0}, "ground_state": {"method": "r²SCAN", "program": "dft", "energy_above_hull_meV_per_atom": 0, "magnetic_order": "none"}, "notes_on_the_results": {"notes": ["Without the coupling, neither edge is a threefold level that lies clear of the other bands, so no split-off energy is given.", "The remaining notes are on the crystal's structure and ground state.", "At its size, the gap in r²SCAN is typically 20 to 40% too narrow, by our tests, and can be under half the real one."]}, "run_times": {"this_property": ["r²SCAN+SOC single point with band energies (12 atoms, 72 k-points, with a search for the band edges): 3.3 min on 16 vCPUs (AMD EPYC)."]}}